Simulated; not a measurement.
{"formula": "ScZr2Ag", "space_group": "Pmma", "property": "relaxed structure and formation energy", "method": {"name": "r²SCAN", "program": "dft", "known_error": "On alloys and other crystals with few anions or none in our tests, it missed measured formation enthalpies by 0.05 eV per atom and volumes by 1.5% on average. Its competing phases and elements may have used any of our builds. Put on one zero, their energies agreed within 0.13 meV per atom in nine of ten, but about one magnetic run in fifty ended in another state."}, "notes": ["A learned potential took the relaxation's first steps, and DFT finished it. No distortion of lower symmetry was looked for, except any that an order of spins or orbitals brings, so the crystal may be unstable against one.", "The hull is built from a list of measured and predicted phases of these elements, in the same method. Most of those were relaxed by a learned potential and then loosely by DFT, which in a few left the potential's cell as it was.", "In our tests the cohesive energies of 22 transition metals missed by 0.4 eV per atom on average, and a compound carries its elements' errors in proportion.", "The states at the Fermi level are averaged over about 0.1 eV.", "A label such as Zr1 counts that element's sites, in the structure's order.", "The formation energy is relative to hcp Sc (ferromagnetic in r²SCAN, unlike the real metal; the moments lower that metal by about 40 meV per Sc atom), ω-Zr (lower in r²SCAN than its usual form) and fcc Ag.", "Our list of phases has no other structure of this formula, so none was compared."], "structure": {"cell": {"a": 5.032, "b": 3.274, "c": 10.588}, "sites": [["Sc", "2e", 0.25, 0, 0.1372], ["Zr", "2e", 0.25, 0, 0.6684], ["Zr", "2f", 0.25, 0.5, 0.4069], ["Ag", "2f", 0.25, 0.5, 0.9045]], "relaxed_in": "r²SCAN", "before_relaxation": {"source": "a calculated one from the Alexandria database", "space_group": "Pmma", "cell": {"a": 5.057, "b": 3.264, "c": 10.631}, "sites": [["Sc", "2e", 0.25, 0, 0.1404], ["Zr", "2e", 0.25, 0, 0.6664], ["Zr", "2f", 0.25, 0.5, 0.4065], ["Ag", "2f", 0.25, 0.5, 0.9053]]}}, "values": {"formation_energy_eV_per_atom": -0.089, "energy_above_hull_meV_per_atom": 44, "cohesive_energy_eV_per_atom": 4.66, "band_gap_eV": 0.0, "states_at_fermi_level_per_eV_per_atom": 0.78, "unenhanced_sommerfeld_coefficient_mJ_per_K2_per_mol_of_atoms": 1.84, "density_g_per_cm3": 6.38, "volume_Å3_per_atom": 21.8, "magnetic_order": "none", "dimensions_of_bonding": 3, "is_polar": false, "nearest_neighbours_Å": {"Sc–Ag": 2.96, "Zr–Ag": 2.99, "Zr–Zr": 3.11}, "neighbours": {"Sc": "6 Ag (2 at 2.96 and 4 at 3.03 Å), 4 Zr (2 at 3.25 and 2 at 3.29 Å) and 2 Sc at 3.27 Å [anticuboctahedron]", "Zr1": "2 Ag at 2.99 Å, 8 Zr (4 at 3.11, 2 at 3.22 and 2 at 3.27 Å) and 2 Sc at 3.25 Å [anticuboctahedron]", "Zr2": "10 Zr at 3.11 to 3.27 Å and 2 Sc at 3.29 Å [anticuboctahedron]", "Ag": "6 Sc (2 at 2.96 and 4 at 3.03 Å), 2 Zr at 2.99 Å and 4 Ag (2 at 3.23 and 2 at 3.27 Å) [anticuboctahedron]"}, "lowest_mixture_of_other_formulas": [{"formula": "ScAg", "space_group": "Pm-3m", "share_of_atoms": 0.5, "formation_energy_eV_per_atom": -0.266, "structure_is_from": "the Materials Project"}, {"formula": "Zr", "share_of_atoms": 0.5}], "energy_above_that_mixture_meV_per_atom": 44}, "notes_on_the_results": {"notes": ["No lower state came from starting with parallel or opposed spins."]}, "run_times": {"relaxation_and_ground_state": ["The learned potential PET-MAD, first guess at the structure, which DFT may not use (8 atoms): 12 s on 4 vCPUs (Intel Xeon).", "r²SCAN single point, 9 runs (8 atoms): from 9 s (216 k-points, light settings) to 22 s (210 k-points, spin-polarised, light settings) on 4 vCPUs (AMD EPYC), summing to 2.2 min.", "r²SCAN single point, 4 runs (16 atoms, spin-polarised, light settings): from 14 s (108 k-points) to 21 s (96 k-points) on 16 vCPUs (AMD EPYC), summing to 64 s.", "r²SCAN relaxation (8 atoms, 216 k-points, 6 steps): 12 s on 16 vCPUs (AMD EPYC).", "r²SCAN single point with band energies (8 atoms, 270 k-points, bands at 246 k-points): 10 s on 16 vCPUs (AMD EPYC).", "Together these used 33 vCPU-minutes."]}}